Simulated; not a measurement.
{"formula": "AgPb2Br5", "space_group": "C2/c", "property": "orbital make-up of the electronic states", "method": {"name": "r²SCAN+rVV10, with Löwdin's projections of the states", "program": "our DFT code", "known_error": "In our tests on 61 crystals, our DFT code and VASP agreed within 0.05 eV on a centre and 1 point on a share nine times in ten, but another choice of orbitals often changes a share by 10 to 60% of itself, and typically moves a centre by 0.1 eV, or by 0.3 for an early metal's d and 0.7 for a metal's p."}, "notes": ["Our DFT code projects the states on free atoms' orbitals, made orthogonal by Löwdin's method, and our own script averages over energy, so counts and shares are approximate.", "A shell's centre is the mean energy of the middle 80% of its filled states, over all its element's atoms, and its marks are the means around their 10% and 90% points. Its count includes its share of the bonds, so a formally empty shell has one too.", "Energies are from the valence-band top, and states are counted down to −12 eV, or −17 for Pb 6s, Pb 6p and Br 4p. A shell may have gaps between its marks, so its centre is a mean and needn't be a level. Weight in a distant band can pull a mark far out, and the centre too.", "The shares of the highest filled and the lowest empty state are means over any states that are degenerate with them. Those within 0.3 eV can differ, since a flatter band nearby can outweigh that state.", "The rest of the states lies in shells that aren't named, such as most elements' outer s, or in no orbital, as between the atoms. Most metals' empty p shells aren't projected on, so their neighbours' counts and shares take in part of that weight.", "These states are calculated without spin–orbit coupling, which would split Br 4p and Pb 6p.", "The remaining notes are on the crystal's structure and ground state.", "r²SCAN+rVV10 puts Cu's and Ag's filled d levels too high, so such a compound's gap is typically 1 to 2 eV too narrow, and can close.", "With spin–orbit coupling a gap in r²SCAN+rVV10 is usually too narrow, so it needn't be nearer the real one than the gap without."], "structure": {"cell": {"a": 16.569, "b": 7.035, "c": 7.978, "beta": 96.23}, "sites": [["Ag", "4c", 0.25, 0.25, 0], ["Pb", "8f", 0.1041, 0.231, 0.566], ["Br", "4e", 0, 0.0761, 0.25], ["Br", "8f", 0.0873, 0.3811, 0.9235], ["Br", "8f", 0.2212, 0.0876, 0.3176]], "relaxed_in": "r²SCAN+rVV10", "starting_structure": "a measured one from the Crystallography Open Database"}, "values": {"filled_shells": {"Ag 4d": {"electrons_per_atom": 9.9, "centre_eV": -2.55, "lower_mark_eV": -3.9, "upper_mark_eV": -0.9}, "Pb 6s": {"electrons_per_atom": 2.0, "centre_eV": -7.5, "lower_mark_eV": -8.5, "upper_mark_eV": -2.1}, "Pb 6p": {"electrons_per_atom": 1.3, "centre_eV": null, "lower_mark_eV": null, "upper_mark_eV": -2.1}, "Br 4p": {"electrons_per_atom": 5.4, "centre_eV": -2.66, "lower_mark_eV": -4.3, "upper_mark_eV": -1.2}}, "shares_within_0.3_eV_of_the_valence_band_top_percent": {"Br 4p": 58, "Ag 4d": 40, "Pb 6p": 1, "the rest": 1}, "shares_within_0.3_eV_of_the_conduction_band_bottom_percent": {"Pb 6p": 76, "Br 4p": 10, "the rest": 14}, "shares_of_the_highest_filled_state_percent": {"Br 4p": 59, "Ag 4d": 39, "the rest": 1}, "shares_of_the_lowest_empty_state_percent": {"Pb 6p": 65, "Br 4p": 10, "Ag 4d": 1, "Pb 6s": 1, "the rest": 24}}, "ground_state": {"method": "r²SCAN+rVV10", "program": "our DFT code", "energy_above_hull_meV_per_atom": 0, "magnetic_order": "none"}, "notes_on_the_results": {"notes": ["Part of Pb 6p lies far down, among the s bands, which pull its lower mark down to −14.9 eV, and can pull its centre too, which comes out at −4.69 eV, so neither is given as a value."]}, "run_times": {"this_property": ["Our DFT code, r²SCAN+rVV10 single point with density of states (16 atoms, 4×4×4 k-mesh, 567-point k-mesh for the density of states): 51 s on 16 vCPUs (AMD EPYC)."]}}